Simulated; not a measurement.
{"formula": "AgGa5Se4S4", "space_group": "P-42m", "property": "relaxed structure and formation energy", "method": {"name": "r²SCAN", "program": "dft", "known_error": "On compounds other than oxides and halides in our tests, it missed measured formation enthalpies by 0.06 eV per atom and volumes by 1.6% on average. Its competing phases and elements may have used any of our builds. Put on one zero, their energies agreed within 0.13 meV per atom in nine of ten, but about one magnetic run in fifty ended in another state."}, "notes": ["A learned potential took the relaxation's first steps, and DFT finished it. No distortion of lower symmetry was looked for, except any that an order of spins or orbitals brings, so the crystal may be unstable against one.", "The hull is built from a list of measured and predicted phases of these elements, in the same method. Most of those were relaxed by a learned potential and then loosely by DFT, which in a few left the potential's cell as it was.", "In our tests the cohesive energies of 22 transition metals missed by 0.4 eV per atom on average, and a compound carries its elements' errors in proportion.", "A label such as Ga1 counts that element's sites, in the structure's order.", "The formation energy is relative to fcc Ag, α-Ga, trigonal Se and orthorhombic S₈.", "Our list of phases has no other structure of this formula, so none was compared.", "r²SCAN puts Cu's and Ag's filled d levels too high, so such a compound's gap is typically 0.6 to 1.1 eV too narrow, and can close."], "values": {"formation_energy_eV_per_atom": -0.697, "energy_above_hull_meV_per_atom": 13, "cohesive_energy_eV_per_atom": 3.48, "band_gap_eV": 0.94, "gap_is_direct": false, "least_direct_gap_eV": 1.24, "density_g_per_cm3": 4.54, "volume_Å3_per_atom": 23.5, "magnetic_order": "none", "dimensions_of_bonding": 3, "is_polar": false, "nearest_neighbours_Å": {"Ga–S": 2.3, "Ga–Se": 2.37, "Ag–Se": 2.63}, "neighbours": {"Ag": "4 Se at 2.63 Å [AgSe₄ tetrahedron, angles 101 to 114°]", "Ga1": "4 S at 2.30 Å [GaS₄ tetrahedron, angles 106 to 116°]", "Ga2": "2 Se at 2.37 Å and 2 S at 2.37 Å [GaSe₂S₂ tetrahedron, angles 106 to 113°]", "Se": "2 Ga at 2.37 Å (106° apart) and 1 Ag at 2.63 Å", "S": "3 Ga (1 at 2.30 and 2 at 2.37 Å)"}, "shortest_distances_of_other_pairs_Å": {"Ga–Ga": 3.76}, "lowest_mixture_of_other_formulas": [{"formula": "Ga2SeS2", "space_group": "I4_1md", "share_of_atoms": 0.714, "formation_energy_eV_per_atom": -0.778, "structure_is_by_analogy": true}, {"formula": "AgGaSe2", "space_group": "I-42d", "share_of_atoms": 0.286, "formation_energy_eV_per_atom": -0.542, "structure_is_from": "the Materials Project"}], "energy_above_that_mixture_meV_per_atom": 13}, "structure": {"cell": {"a": 5.365, "c": 11.431}, "sites": [["Ag", "1a", 0, 0, 0], ["Ga", "1b", 0.5, 0.5, 0.5], ["Ga", "4m", 0, 0.5, 0.2694], ["Se", "4n", 0.2672, 0.2672, 0.146], ["S", "4n", 0.243, 0.243, 0.606]], "relaxed_in": "r²SCAN", "before_relaxation": {"source": "a calculated one, made by putting other elements into a structure from the Materials Project or the Crystallography Open Database and relaxing it with the learned potential PET-OMat", "space_group": "P-42m", "cell": {"a": 5.441, "c": 11.531}, "sites": [["Ag", "1a", 0, 0, 0], ["Ga", "1b", 0.5, 0.5, 0.5], ["Ga", "4m", 0, 0.5, 0.2698], ["Se", "4n", 0.2667, 0.2667, 0.1458], ["S", "4n", 0.2432, 0.2432, 0.6053]]}}, "notes_on_the_results": {"notes": ["Through its 4 Se, Ag shares corners with 8 Ga. Through its 4 S, Ga1 shares corners with 8 Ga (Ga–S–Ga 107°). Through its 2 Se and 2 S, Ga2 shares corners with 2 Ag and 6 Ga (Ga–S/Se–Ga 106 to 107°).", "No moments survive from a start with parallel spins.", "The band gap is indirect, from A to Γ. The least direct gap lies at M."]}, "run_times": {"relaxation_and_ground_state": ["The learned potential PET-MAD, first guess at the structure, which DFT may not use (14 atoms): 14 s on 4 vCPUs (AMD EPYC).", "r²SCAN single point, 2 runs (14 atoms): 25 s (32 k-points, spin-polarised) and 25 s (128 k-points) on 4 vCPUs (AMD EPYC).", "r²SCAN relaxation (14 atoms, 64 k-points, 5 steps): 29 s on 4 vCPUs (AMD EPYC).", "r²SCAN single point with band energies (14 atoms, 64 k-points, bands at 63 k-points): 21 s on 16 vCPUs (AMD EPYC).", "r²SCAN single point with band energies (14 atoms, 64 k-points, bands at 16 k-points): 31 s on 4 vCPUs (AMD EPYC).", "Together these used 14 vCPU-minutes."]}}